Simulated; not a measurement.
{"formula": "Zr1.25Y3.75Si3", "space_group": "P6_3/mcm", "property": "random alloy", "of": {"alloy": "(Zr1-xYx)5Si3", "x": 0.75}, "method": {"name": "r²SCAN on a special quasirandom cell of 64 atoms, at 0 K and without the entropy of mixing", "program": "The DFT code, and icet 4.0 for the arrangement", "known_error": "We have no test on such alloys, and in our tests on eight alloys of two metals, the mixing energy missed the measured or fitted one by 17 meV per atom on average, and by 48 in Cu–Au."}, "notes": ["Neither end member was found to have moments, and the cell was calculated without spin.", "Zr is spread evenly over 2 kinds of site, though real atoms may prefer one."], "values": {"mixing_energy_meV_per_atom": 64.4, "interaction_parameter_eV_per_shared_site": 0.55, "formation_energy_eV_per_atom": -0.741, "density_g_per_cm3": 4.76, "volume_Å3_per_atom": 23.18, "volume_above_vegards_law_percent": -0.6}, "structure": {"cell": {"a": 8.326, "c": 6.178}, "sites": [[{"Zr": 0.25, "Y": 0.75}, "4d", "1/3", "2/3", 0], [{"Zr": 0.25, "Y": 0.75}, "6g", 0.2465, 0, 0.25], ["Si", "6g", 0.6077, 0, 0.25]], "relaxed_in": "r²SCAN", "starting_structure": "one between the relaxed Zr5Si3 and Y5Si3, both begun in the structure of Zr5Si3, which is a measured one from the Crystallography Open Database"}, "ground_state": {"method": "r²SCAN", "program": "dft", "energy_above_hull_meV_per_atom": 70}, "notes_on_the_results": {"notes": ["Among measured and predicted phases the hull is of Y5Si3 (P6_3/mcm), Zr3Si2 (P4/mbm) and Zr2Si (I4/mcm), and lies 6 meV per atom below the end members in this structure, from which the mixing energy is taken.", "The mixing energy takes the end members on the cell's own k-points, and would be 64.5 meV per atom with them on their usual meshes. In our tests on small cells of metals, the k-points left errors of up to 4 meV per atom in the mixing energy.", "The structure is the supercell's average, in Zr5Si3's symmetry, and the atoms lie up to 0.32 Å from its sites. A learned potential took the relaxation's first steps, and DFT finished it.", "The formation energy is relative to ω-Zr (lower in r²SCAN than its usual form), hcp Y (ferromagnetic in r²SCAN, unlike the real metal; the moments lower that metal by about 40 meV per Y atom) and diamond Si."]}, "run_times": {"this_property": ["r²SCAN single point, 9 runs (16 atoms): from 9 s (175 k-points, light settings) to 72 s (175 k-points, spin-polarised, light settings) on 4 vCPUs, summing to 3.3 min.", "r²SCAN single point, 4 runs: from 18 s (16 atoms, 441 k-points) to 32 s (32 atoms, 100 k-points, spin-polarised, light settings) on 16 vCPUs, summing to 1.7 min.", "r²SCAN relaxation (16 atoms, 175 k-points, 4 steps): 18 s on 4 vCPUs (Intel Xeon 6975P-C).", "r²SCAN single point with band energies (16 atoms, 175 k-points, bands at 96 k-points): 31 s on 4 vCPUs (AMD EPYC).", "The learned potential PET-MAD, first guess at the structure, which DFT may not use (16 atoms): 9 s on 4 vCPUs (AMD EPYC).", "r²SCAN single point, 5 runs (16 atoms): from 16 s (150 k-points, light settings) to 2.5 min (288 k-points) on 4 vCPUs (Intel Xeon), summing to 6.0 min.", "r²SCAN single point, 9 runs: from 16 s (16 atoms, 150 k-points, spin-polarised, light settings) to 4.3 min (64 atoms, 72 k-points) on 16 vCPUs, summing to 7.6 min.", "r²SCAN relaxation, 2 runs: 11 s (16 atoms, 150 k-points, 4 steps) and 5.5 min (64 atoms, 36 k-points, 6 steps) on 16 vCPUs (Intel Xeon).", "r²SCAN single point with band energies (16 atoms, 150 k-points, bands at 78 k-points): 20 s on 16 vCPUs (Intel Xeon).", "The learned potential PET-MAD, relaxations of the shaken end members, with the choice of their supercell (64 atoms): 33 s on 4 vCPUs (AMD EPYC).", "icet and the learned potential PET-MAD, search for a special quasirandom structure, and its relaxation to start DFT from (64 atoms): 51 s on 4 vCPUs (AMD EPYC).", "Together these used 4.9 vCPU-hours.", "Its runs, timed or not, include those on its pure end members."]}}